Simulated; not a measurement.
{"film": "amorphous In–Ga oxide (In:Ga = 1:2)", "defect": "one added H", "method": "Plane-wave PAW DFT in VASP 6.6.1, with the potentials In_d, Ga_d_GW, Zn, O and H, at 450 eV, in a periodic amorphous cell of about 72 metal atoms, made self-consistent at the one k-point (¼, ¼, ¼). Each run begins with a rough one in PBEsol, which in a charged cell gives a BRMIX warning, as it starts from neutral atoms. Every run is a single point at a structure that r²SCAN relaxed in our DFT code, in a cell that a learned potential had quenched. A defect's structure is a minimum from a search about one site. It needn't be the lowest there, nor its charge the stable one. The cell has one defect for about 100 O, and a uniform background cancels any charge. Its O are matched to the perfect film's by the least movement, which also names any vacant site, and a distance from the defect is from the nearest of that site and its H. r²SCAN and LAK are meta-GGAs, and HSE06 is a screened hybrid. A shift is a core electron's binding energy, as XPS sees it, less its element's mean in the perfect cell. An initial-state shift has no hole, and is that of the depth of r²SCAN's 1s level, for the metals too. A shift with the hole comes from the cost in total energy of taking an electron from one atom's O 1s, In 3d, Ga 2p or Zn 2p shell and out of the cell, while the valence electrons relax, without spin, and the atoms and the other core electrons are held. That cost less the 1s level's depth is set against its mean over eight O, or two atoms of that metal, drawn at random from the perfect cell, and the difference is added to the initial-state shift. A defect's cell is aligned with the perfect one on the levels of the half of the atoms that lie furthest from the defect. The atoms described are any hydroxyl's O, the nearest metal to any H on metal and, where electrons are trapped, the nearby metal or pair of metals whose spheres gain most s electrons in r²SCAN. Beside an H, those must also match the metals that hold the electrons in our DFT code. If that leaves no O or no metal, the most changed one is added, which is that within 4 Å whose 1s level the defect moves most, up or down. In, Ga and Zn count as bonded to O within 2.65, 2.35 and 2.5 Å, and to H within 2.45, 2.2 and 2.25, and H to O within 1.3.", "film's_making": "The film is modelled by 8 cubic, periodic and stoichiometric cells of 180 atoms, with no surface and no hydrogen of their own. A learned potential cooled each from a melt, at 10 K/ps from 1,900 to 700 K, at no pressure. r²SCAN relaxed the cells to zero pressure, though a cube keeps a shear stress of about 1 GPa, and aged them: it put a vacancy (neutral, and +2) or a proton at each O, or a hydride beside each metal atom, relaxed, undid that and relaxed again, and kept any form that was over 0.04 eV lower with no O–O or metal–metal bond. A wider search can still find lower ones. A sputtered or ALD film isn't made so, and its structure may differ.", "known_errors": "An initial-state shift can have the wrong sign beside a defect: in our first 450 or so defects, r²SCAN's hole added 0.4 to 1.0 eV at a hydroxyl, and took 0.3 to 1.0 eV from a metal with trapped electrons, 0.2 ± 0.1 from a hydride's metal and 0.1 ± 0.2 from an O beside a vacancy. Beside a charged defect that was alone, with no free carriers, the shifts would be roughly 0.2 eV higher for each positive charge and lower for each negative one, which can be 100% of them, and that isn't added. The few drawn atoms leave the zero of the shifts with a hole unsure by about 0.04 eV, or 8% of a shift of 0.5 eV. In five defects' cells, a cutoff of 600 eV or four k-points moved r²SCAN's shifts by at most 0.01 eV, or 2% of their mean size. Between gases, such shifts were within about 5% of those of PySCF with all electrons, though each metal had only two or three gases. No larger cell was tried, and no second code has repeated a film.", "lab_check": "Against hydroxyls' measured O 1s shifts in eight crystalline hydroxides and oxyhydroxides, r²SCAN's were 14% (0.16 eV) off on average, mostly too small, which passes our bar of 25%. LAK's and HSE06's were 12% off. In amorphous InGaZnO₄, ZnGa₂O₄ and ZnAl₂O₄, seven separations of O 1s from a metal's line, less the same in that metal's own oxide, were 92% (0.23 eV) off in r²SCAN, which misses that bar, though the sources themselves scatter by 0.1 to 0.3 eV. The shifts of metal–metal bonds in GaSe and InSe had the right sign and were 33% too small, but are too few for a test. No shift at a vacancy or a hydride was checked.", "series": "XPS shifts: added H atoms in amorphous In–Ga oxide (In:Ga = 1:2)", "cell": {"name": "cell 1, site 135", "atoms_with_no_defect": "In24 Ga48 O108", "side_Å": 13.02, "film's_density_g/cm³": 5.82}, "charge": "−1", "hydrogen_is": "H on metal", "atoms_within_4_Å_of_the_defect_or_described_below,_by_their_numbers_in_this_cell,_xyz_in_Å": "H 180: 0.00 0.00 0.00; Ga 51: 0.61 -1.40 -0.24; O 93: -0.94 -0.19 2.37; O 95: 2.11 1.38 0.90; O 116: 0.48 -1.62 -2.09; O 108: -0.06 1.40 -2.37; O 123: 0.14 -2.65 1.11; O 153: 2.46 -1.59 0.11; In 21: -1.98 1.50 1.61; In 9: 2.79 0.60 -0.84; O 112: -2.03 -0.87 -2.03; Ga 25: -0.58 -0.29 -3.04; O 80: -1.01 2.93 0.26; Ga 46: -1.25 2.48 -1.49; Ga 41: -1.17 -1.98 2.23; O 155: -3.24 0.24 0.53; Ga 38: 0.52 0.52 3.38; In 13: 0.96 3.16 1.07; O 107: -0.24 2.25 2.67; Ga 49: -3.51 0.13 -1.42; O 171: -3.01 1.93 -1.45; O 101: -2.72 -2.42 1.29", "about_this_form": ["This form came from a search for H on metal, which usually isn't the lowest at this charge: in r²SCAN a hydroxyl beside a metal–metal bond is often lower."], "atoms": [{"line": "O 1s of atom 116", "is": "the most changed O within 4 Å", "neighbours_(and_how_many_O_each_metal_has)": "Ga at 1.87 Å (3 O), Ga at 1.95 Å (5 O), In at 2.12 Å (5 O)", "from_the_defect_Å": 2.69, "in_the_perfect_film": "Ga at 1.86 Å (5 O), Ga at 1.98 Å (5 O), In at 2.29 Å (6 O), In at 2.33 Å (6 O)", "moved_from_there_Å": 0.87, "initial-state_shift_in_r²SCAN_eV": -0.02, "of_which_the_change_from_the_perfect_film_eV": -0.24, "shift_with_the_hole_eV": {"r²SCAN": -0.01, "LAK": -0.03, "HSE06": -0.01}}, {"line": "Ga 2p of atom 51", "is": "the nearest metal to an H on metal", "neighbours": "O at 1.87, 1.89 and 1.90 Å; H at 1.55 Å; nearest metal In at 3.02 Å", "from_the_defect_Å": 1.55, "in_the_perfect_film": "O at 1.86, 1.91, 1.97, 1.98 and 2.02 Å; nearest metal In at 3.00 Å", "moved_from_there_Å": 1.09, "initial-state_shift_in_r²SCAN_eV": 0.17, "of_which_the_change_from_the_perfect_film_eV": -0.19, "shift_with_the_hole_eV": {"r²SCAN": 0.01, "LAK": 0.01, "HSE06": -0.03}}], "other_atoms_within_4_Å": {"columns": "the atom (and its neighbours), its distance from the defect in Å, its initial-state shift in r²SCAN, and the change in that from the perfect film, in eV", "rows": ["O 93 (InGa2) 2.55 -0.23 -0.13", "O 95 (In2Ga) 2.68 -0.40 0.04", "O 108 (InGa2) 2.76 0.49 0.07", "O 123 (InGa2) 2.88 0.52 0.11", "O 153 (In3Ga) 2.94 0.03 0.18", "In 21 (6 O) 2.96 -0.09 -0.03", "In 9 (5 O, was 6 O) 2.97 0.18 0.15", "O 112 (InGa2) 3.00 -0.19 -0.21", "Ga 25 (5 O) 3.11 0.05 0.00", "O 80 (In3Ga) 3.11 0.42 -0.06", "Ga 46 (4 O) 3.15 0.01 -0.01", "Ga 41 (4 O) 3.20 0.26 0.01", "O 155 (InGa2) 3.29 -0.05 -0.07", "Ga 38 (5 O) 3.46 -0.18 0.00", "In 13 (5 O) 3.47 -0.28 0.13", "O 107 (In2Ga2) 3.50 -0.41 -0.01", "Ga 49 (5 O) 3.79 -0.34 -0.10", "O 171 (Ga3) 3.86 0.00 -0.04", "O 101 (Ga3) 3.86 0.62 0.01"]}, "initial-state_shifts_in_r²SCAN_of_the_cell's_108_O": {"mean_change_from_the_perfect_film_of_the_12_within_4_Å_eV": -0.03, "greatest_eV": {"here": 0.62, "at_the_same_sites_in_the_perfect_film": 0.63}, "number_over_+0.8_eV": {"here": 0, "at_the_same_sites_in_the_perfect_film": 0}}, "rough_addition_to_the_shifts_beside_the_defect_if_it_were_alone,_with_no_background_or_free_carriers,_as_a_point_charge_in_the_film's_calculated_static_permittivity_eV": -0.2, "mean_seconds_for_one_hole_on_16_vCPUs,_with_the_last_two_starting_from_r²SCAN's_orbitals": {"the start in PBEsol": 293, "r²SCAN": 406, "LAK": 493, "HSE06": 3004}, "run_times": ["r²SCAN ground state, with core levels and field gradients, in VASP, 2 runs (180 to 181 atoms): 533 to 643 s each on 16 vCPUs (AMD EPYC, Intel Xeon).", "single points with a core hole in r²SCAN, then LAK, then HSE06, in VASP, 2 runs (181 atoms): 4,060 to 4,334 s each on 16 vCPUs (AMD EPYC).", "LAK ground state, with core levels and field gradients, in VASP (181 atoms): 702 s on 16 vCPUs (AMD EPYC).", "HSE06 ground state, with core levels and field gradients, in VASP (181 atoms): 2,266 s on 16 vCPUs (AMD EPYC)."]}